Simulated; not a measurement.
{"formula": "CaYAgSe2S", "space_group": "Cmcm", "property": "orbital make-up of the electronic states", "method": {"name": "r²SCAN, with Löwdin's projections of the states", "program": "our DFT code", "known_error": "In our tests on 61 crystals, our DFT code and VASP agreed within 0.05 eV on a centre and 1 point on a share nine times in ten, but another choice of orbitals often changes a share by 10 to 60% of itself, and typically moves a centre by 0.1 eV, or by 0.3 for an early metal's d and 0.7 for a metal's p."}, "notes": ["Our DFT code projects the states on free atoms' orbitals, made orthogonal by Löwdin's method, and our own script averages over energy, so counts and shares are approximate.", "A shell's centre is the mean energy of the middle 80% of its filled states, over all its element's atoms, and its marks are the means around their 10% and 90% points. Its count includes its share of the bonds, so a formally empty shell has one too.", "Energies are from the valence-band top, and states are counted down to −12 eV, or −17 for Y 4d, Se 4p and S 3p. A shell may have gaps between its marks, so its centre is a mean and needn't be a level. Weight in a distant band can pull a mark far out, and the centre too.", "The shares of the highest filled and the lowest empty state are means over any states that are degenerate with them. Those within 0.3 eV can differ, since a flatter band nearby can outweigh that state.", "The rest of the states lies in shells that aren't named, such as most elements' outer s, or in no orbital, as between the atoms. Most metals' empty p shells aren't projected on, so their neighbours' counts and shares take in part of that weight.", "The empty d shell of Ca is projected on for the shares, and not for the counts.", "The d shells of Ca and Y are wide enough to take in part of the neighbours' states, so their weight in the filled states can be too high.", "These states are calculated without spin–orbit coupling, which would split Se 4p.", "The remaining notes are on the crystal's structure and ground state.", "r²SCAN puts Cu's and Ag's filled d levels too high, so such a compound's gap is typically 0.6 to 1.1 eV too narrow, and can close."], "structure": {"cell": {"a": 4.064, "b": 13.317, "c": 10.394}, "sites": [["Ag", "4c", 0, 0.4796, 0.25], ["Ca", "4c", 0, 0.7457, 0.25], ["Y", "4a", 0, 0, 0], ["Se", "8f", 0, 0.3535, 0.06], ["S", "4c", 0, 0.0934, 0.25]], "relaxed_in": "r²SCAN", "starting_structure": "a calculated one from the Open Quantum Materials Database"}, "values": {"filled_shells": {"Ag 4d": {"electrons_per_atom": 9.7, "centre_eV": -4.14, "lower_mark_eV": -5.0, "upper_mark_eV": -1.7}, "Y 4d": {"electrons_per_atom": 1.9, "centre_eV": null, "lower_mark_eV": null, "upper_mark_eV": -1.1}, "Se 4p": {"electrons_per_atom": 4.9, "centre_eV": -2.21, "lower_mark_eV": -4.3, "upper_mark_eV": -0.7}, "S 3p": {"electrons_per_atom": 5.0, "centre_eV": -2.95, "lower_mark_eV": -5.0, "upper_mark_eV": -1.0}}, "shares_within_0.3_eV_of_the_valence_band_top_percent": {"Se 4p": 57, "S 3p": 22, "Ag 4d": 13, "Y 4d": 3, "Ca 3d": 1, "the rest": 3}, "shares_within_0.3_eV_of_the_conduction_band_bottom_percent": {"Y 4d": 64, "Ca 3d": 18, "Se 4p": 7, "Ag 4d": 2, "S 3p": 2, "the rest": 8}, "shares_of_the_highest_filled_state_percent": {"Se 4p": 63, "S 3p": 20, "Ag 4d": 13, "the rest": 4}, "shares_of_the_lowest_empty_state_percent": {"Y 4d": 63, "Ca 3d": 19, "Se 4p": 5, "Ag 4d": 3, "S 3p": 2, "the rest": 8}}, "ground_state": {"method": "r²SCAN", "program": "our DFT code", "energy_above_hull_meV_per_atom": 73, "magnetic_order": "none"}, "notes_on_the_results": {"notes": ["Part of Y 4d lies far down, among the s bands, which pull its lower mark down to −10.9 eV, and can pull its centre too, which comes out at −3.31 eV, so neither is given as a value."]}, "run_times": {"this_property": ["Our DFT code, r²SCAN single point with density of states, 2 runs (12 atoms, 147 k-points, 1,176-point k-mesh for the density of states): 30 to 34 s each on 16 vCPUs (AMD EPYC).", "Of these, the runs added for the analysis of the shells (methods run: r²SCAN) used 8.0 vCPU-minutes.", "Of these, the runs added for the analysis of the band edges (methods run: r²SCAN) used 9.1 vCPU-minutes.", "A calculation may also rest on runs that weren't added for it."]}}